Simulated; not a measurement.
{"formula": "SrCaRh2N2", "space_group": "P-4m2", "property": "relaxed structure and formation energy", "method": {"name": "r²SCAN", "program": "dft", "known_error": "On compounds other than oxides and halides in our tests, it missed measured formation enthalpies by 0.06 eV per atom and volumes by 1.6% on average. Its competing phases and elements may have used one too. Put on one zero, their energies agreed within 0.13 meV per atom in nine of ten, but about one magnetic run in fifty ended in another state."}, "notes": ["A learned potential took the relaxation's first steps, and DFT finished it. No distortion of lower symmetry was looked for, except any that an order of spins or orbitals brings, so the crystal may be unstable against one.", "The hull is built from a list of measured and predicted phases of these elements, in the same method. Most of those were relaxed by a learned potential and then loosely by DFT, which in a few left the potential's cell as it was.", "In our tests the cohesive energies of 22 transition metals missed by 0.4 eV per atom on average, and a compound carries its elements' errors in proportion.", "The states at the Fermi level are averaged over about 0.1 eV.", "The formation energy is relative to fcc Sr (ferromagnetic in r²SCAN, unlike the real metal; the moments lower that metal by about 8 meV per Sr atom), fcc Ca, fcc Rh and N₂ molecules.", "Our list of phases has no other structure of this formula, so none was compared."], "values": {"formation_energy_eV_per_atom": -0.69, "energy_above_hull_meV_per_atom": 0, "cohesive_energy_eV_per_atom": 4.75, "band_gap_eV": 0.0, "states_at_fermi_level_per_eV_per_atom": 0.39, "unenhanced_sommerfeld_coefficient_mJ_per_K2_per_mol_of_atoms": 0.91, "density_g_per_cm3": 5.8, "volume_Å3_per_atom": 17.26, "magnetic_order": "none", "dimensions_of_bonding": 3, "is_polar": false, "nearest_neighbours_Å": {"Rh–N": 1.87, "Ca–N": 2.54, "Sr–N": 2.72}, "neighbours": {"Sr": "4 N at 2.72 Å and 8 Rh at 3.32 Å", "Ca": "4 N at 2.54 Å and 8 Rh at 3.14 Å [CaN₄ tetrahedron, angles 95 to 117°]", "Rh": "2 N at 1.87 Å (179° apart), 4 Ca at 3.14 Å and 4 Sr at 3.32 Å", "N": "2 Rh at 1.87 Å (179° apart), 2 Ca at 2.54 Å and 2 Sr at 2.72 Å [NRh₂Ca₂Sr₂ octahedron, angles 87 to 95°]"}, "shortest_distances_of_other_pairs_Å": {"Rh–Rh": 3.37, "Sr–Ca": 3.68, "Sr–Sr": 3.75, "Ca–Ca": 3.75}, "lowest_mixture_of_other_formulas": [{"formula": "CaRhN", "space_group": "P4_2/mmc", "share_of_atoms": 0.5, "formation_energy_eV_per_atom": -0.718, "structure_is_from": "Alexandria"}, {"formula": "SrRhN", "space_group": "P4_2/mmc", "share_of_atoms": 0.5, "formation_energy_eV_per_atom": -0.658, "structure_is_from": "Alexandria"}], "energy_above_that_mixture_meV_per_atom": -2}, "structure": {"cell": {"a": 3.749, "c": 7.366}, "sites": [["Sr", "1a", 0, 0, 0], ["Ca", "1d", 0, 0, 0.5], ["Rh", "2f", 0.5, 0.5, 0.2711], ["N", "2g", 0, 0.5, 0.2678]], "relaxed_in": "r²SCAN", "before_relaxation": {"source": "a calculated one from the Open Quantum Materials Database", "space_group": "P-4m2", "cell": {"a": 3.797, "c": 7.202}, "sites": [["Sr", "1a", 0, 0, 0], ["Ca", "1d", 0, 0, 0.5], ["Rh", "2f", 0.5, 0.5, 0.2745], ["N", "2g", 0, 0.5, 0.2671]]}}, "notes_on_the_results": {"notes": ["Through its 4 N, Sr shares edges with 2 Ca, and corners with 4 Sr (Sr–N–Sr 87°) and 4 Ca. Through its 4 N, Ca shares edges with 2 Sr, and corners with 4 Sr and 4 Ca (Ca–N–Ca 95°). That count leaves out Rh.", "The relaxed crystal is itself among the listed phases, one from OQMD.", "No lower state came from starting with parallel spins."]}, "run_times": {"relaxation_and_ground_state": ["The learned potential PET-MAD, first guess at the structure, which DFT may not use (6 atoms): 11 s on 4 vCPUs (Intel Xeon).", "r²SCAN single point, 5 runs (6 atoms): from 7 s (294 k-points, light settings) to 21 s (968 k-points) on 4 vCPUs (AMD EPYC), summing to 60 s.", "r²SCAN relaxation (6 atoms, 384 k-points, 5 steps): 16 s on 4 vCPUs (AMD EPYC).", "r²SCAN relaxation (6 atoms, 968 k-points, 4 steps): 10 s on 16 vCPUs (Intel Xeon).", "r²SCAN single point with band energies (6 atoms, 432 k-points, bands at 205 k-points): 27 s on 4 vCPUs (AMD EPYC).", "Together these used 10 vCPU-minutes."]}}